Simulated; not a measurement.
{"material": "amorphous Zr₀.₇Si₀.₃O₂ on GaN", "family": "amorphous insulators on GaN and silicon carbide", "design": {"channel": "GaN", "host": "Zr", "guest": "Si", "share": 0.3, "nitrogen": 0}, "what": "one periodic stack of partly crystallised Zr₀.₇Si₀.₃O₂ and GaN(0001), with two interfaces", "formula": "Ga120Zr26H18N120O83Si11", "method": "Quenched from the melt with the learned potential PET-MAD, and partly relaxed in r²SCAN with the channel's inner planes held. The barriers use this stack's line-up, HSE06 edges for the channel, and dielectric-dependent PBE0 edges for the vibrating glass. The channel is two mirrored halves, whose backs are capped with hydrogen and face each other across a gap.", "check_against_measurements": {"summary": "Barriers for holes were compared with 18 photoemission values from three groups, mostly of simple oxides on GaN. A change of insulator within one group's values was 0.63 eV off, against 1.03 eV for predicting no change, but among the metal oxides alone it was hardly better than predicting no change. Barriers for electrons failed the same check (1.6 eV off, no better than no change), and oxynitrides, the interface's own dipole and the other properties are unchecked.", "properties": {"barrier for holes": {"bar": "missed, with an error in a change of 0.63 eV, where 0.5 was allowed and predicting no change gives 1.03", "least_change_taken_as_resolved": "0.65 eV"}}, "failed": {"barrier for electrons": "an error in a change of 1.63 eV, against a bar of 0.50 and 1.60 for predicting no change"}}, "known_limit": "Against 12 measured cases on GaN and SiC, ten of this method's conduction edges were within about 0.8 eV, as often high as low. MgO's was about 3 eV too low, and that of an oxide of Al and Ti 1.5 eV too high. So a change in the barrier for electrons between insulators was no better than predicting none.", "caveats": ["By our own rule, a cell is partly crystallised if its cations' strongest Bragg peak is over half a perfect crystal's. Glassy ones have 0.15 to 0.4 of it, and some lie between.", "The hybrid's gaps of these glasses can miss those of real films by about 2 eV either way. Silica's is 9.9 eV against a measured 8.9 (Afanas'ev and Stesmans, 2000), and MgO's barriers on GaN are 2.3 eV for holes and 0.1 for electrons, against a measured 1.2 and 2.8 (Supardan and colleagues, 2019)."], "against_photoemission": "This very pair wasn't compared. In the check's ZrO₂ on GaN, the insulator's conduction edge over the channel's valence edge is 0.32 eV below one group's measured value, and the barrier for holes is 0.75 eV above one group's measured value. This design may miss by another amount.", "quench_ps": 13.8, "partly_crystallised": true, "strongest_bragg_peak_of_the_cations": 0.507, "barriers_ev": {"electrons": 1.868, "holes": 1.204}, "r2scan_gap_at_one_k_point_ev": 2.399, "largest_force_left_ev_angstrom": 0.097, "structure_from_learned_potential": {"lattice_angstrom": [[9.567, 5.524, 0.0], [-9.567, 5.524, 0.0], [0.0, 0.0, 46.746]], "sites_fractional": [["Ga", 0.0012, 0.5005, 0.6005], ["Ga", 0.1658, 0.8322, 0.5997], ["Ga", 0.0035, 0.003, 0.6005], ["Ga", 0.166, 0.3346, 0.5982], ["Ga", 0.3335, 0.668, 0.6016], ["Ga", 0.337, 0.1736, 0.6027], ["Ga", 0.5068, 0.5042, 0.6011], ["Ga", 0.668, 0.8358, 0.6001], ["Ga", 0.504, 0.0055, 0.5943], ["Ga", 0.6646, 0.3317, 0.6011], ["Ga", 0.8382, 0.6754, 0.6004], ["Ga", 0.8311, 0.1635, 0.599], ["N", 0.1678, 0.6662, 0.5863], ["N", 0.3347, 0.0045, 0.5879], ["N", 0.1703, 0.1691, 0.5867], ["N", 0.337, 0.5026, 0.5875], ["N", 0.4998, 0.8357, 0.5868], ["N", 0.5005, 0.3358, 0.5869], ["N", 0.6692, 0.6696, 0.5855], ["N", 0.8357, 0.9988, 0.5861], ["N", 0.669, 0.1699, 0.5845], ["N", 0.8331, 0.5023, 0.5886], ["N", 0.0035, 0.8379, 0.5858], ["N", 0.9974, 0.3318, 0.5859], ["Ga", 0.1668, 0.6662, 0.5448], ["Ga", 0.332, 0.001, 0.5447], ["Ga", 0.1673, 0.1665, 0.5449], ["Ga", 0.3348, 0.5007, 0.5452], ["Ga", 0.5001, 0.8321, 0.5444], ["Ga", 0.4998, 0.3337, 0.5453], ["Ga", 0.667, 0.6666, 0.5446], ["Ga", 0.8338, 0.9993, 0.5447], ["Ga", 0.6682, 0.1685, 0.5434], ["Ga", 0.8332, 0.5005, 0.5457], ["Ga", 0.9996, 0.8337, 0.5445], ["Ga", 0.9994, 0.3331, 0.5444], ["N", 0.0, 0.5, 0.531], ["N", 0.1667, 0.8333, 0.531], ["N", 0.0, 0.0, 0.531], ["N", 0.1667, 0.3333, 0.531], ["N", 0.3333, 0.6667, 0.531], ["N", 0.3333, 0.1667, 0.531], ["N", 0.5, 0.5, 0.531], ["N", 0.6667, 0.8333, 0.531], ["N", 0.5, 0.0, 0.531], ["N", 0.6667, 0.3333, 0.531], ["N", 0.8333, 0.6667, 0.531], ["N", 0.8333, 0.1667, 0.531], ["Ga", 0.0, 0.5, 0.4891], ["Ga", 0.1667, 0.8333, 0.4891], ["Ga", 0.0, 0.0, 0.4891], ["Ga", 0.1667, 0.3333, 0.4891], ["Ga", 0.3333, 0.6667, 0.4891], ["Ga", 0.3333, 0.1667, 0.4891], ["Ga", 0.5, 0.5, 0.4891], ["Ga", 0.6667, 0.8333, 0.4891], ["Ga", 0.5, 0.0, 0.4891], ["Ga", 0.6667, 0.3333, 0.4891], ["Ga", 0.8333, 0.6667, 0.4891], ["Ga", 0.8333, 0.1667, 0.4891], ["N", 0.1667, 0.6667, 0.4754], ["N", 0.3333, 1.0, 0.4754], ["N", 0.1667, 0.1667, 0.4754], ["N", 0.3333, 0.5, 0.4754], ["N", 0.5, 0.8333, 0.4754], ["N", 0.5, 0.3333, 0.4754], ["N", 0.6667, 0.6667, 0.4754], ["N", 0.8333, 1.0, 0.4754], ["N", 0.6667, 0.1667, 0.4754], ["N", 0.8333, 0.5, 0.4754], ["N", 0.0, 0.8333, 0.4754], ["N", 1.0, 0.3333, 0.4754], ["Ga", 0.1667, 0.6667, 0.4335], ["Ga", 0.3333, 1.0, 0.4335], ["Ga", 0.1667, 0.1667, 0.4335], ["Ga", 0.3333, 0.5, 0.4335], ["Ga", 0.5, 0.8333, 0.4335], ["Ga", 0.5, 0.3333, 0.4335], ["Ga", 0.6667, 0.6667, 0.4335], ["Ga", 0.8333, 1.0, 0.4335], ["Ga", 0.6667, 0.1667, 0.4335], ["Ga", 0.8333, 0.5, 0.4335], ["Ga", 0.0, 0.8333, 0.4335], ["Ga", 1.0, 0.3333, 0.4335], ["N", 0.0, 0.5, 0.4198], ["N", 0.1667, 0.8333, 0.4198], ["N", 0.0, 0.0, 0.4198], ["N", 0.1667, 0.3333, 0.4198], ["N", 0.3333, 0.6667, 0.4198], ["N", 0.3333, 0.1667, 0.4198], ["N", 0.5, 0.5, 0.4198], ["N", 0.6667, 0.8333, 0.4198], ["N", 0.5, 0.0, 0.4198], ["N", 0.6667, 0.3333, 0.4198], ["N", 0.8333, 0.6667, 0.4198], ["N", 0.8333, 0.1667, 0.4198], ["Ga", 0.0, 0.5, 0.378], ["Ga", 0.1667, 0.8333, 0.378], ["Ga", 0.0, 0.0, 0.378], ["Ga", 0.1667, 0.3333, 0.378], ["Ga", 0.3333, 0.6667, 0.378], ["Ga", 0.3333, 0.1667, 0.378], ["Ga", 0.5, 0.5, 0.378], ["Ga", 0.6667, 0.8333, 0.378], ["Ga", 0.5, 0.0, 0.378], ["Ga", 0.6667, 0.3333, 0.378], ["Ga", 0.8333, 0.6667, 0.378], ["Ga", 0.8333, 0.1667, 0.378], ["N", 0.1667, 0.6667, 0.3643], ["N", 0.3333, 1.0, 0.3643], ["N", 0.1667, 0.1667, 0.3643], ["N", 0.3333, 0.5, 0.3643], ["N", 0.5, 0.8333, 0.3643], ["N", 0.5, 0.3333, 0.3643], ["N", 0.6667, 0.6667, 0.3643], ["N", 0.8333, 1.0, 0.3643], ["N", 0.6667, 0.1667, 0.3643], ["N", 0.8333, 0.5, 0.3643], ["N", 0.0, 0.8333, 0.3643], ["N", 1.0, 0.3333, 0.3643], ["H", 0.3333, 1.0, 0.3425], ["H", 0.1667, 0.1667, 0.3425], ["H", 0.3333, 0.5, 0.3425], ["H", 0.5, 0.8333, 0.3425], ["H", 0.6667, 0.6667, 0.3425], ["H", 0.6667, 0.1667, 0.3425], ["H", 0.8333, 0.5, 0.3425], ["H", 0.0, 0.8333, 0.3425], ["H", 1.0, 0.3333, 0.3425], ["Ga", 0.0095, 0.5064, 0.0014], ["Ga", 0.1726, 0.8386, 0.9975], ["Ga", 0.001, 0.0056, 0.9983], ["Ga", 0.1693, 0.3355, 0.9991], ["Ga", 0.3497, 0.6695, 0.9959], ["Ga", 0.3363, 0.1681, 0.002], ["Ga", 0.4991, 0.4963, 0.9979], ["Ga", 0.672, 0.8394, 0.9992], ["Ga", 0.5022, 0.002, 0.0015], ["Ga", 0.668, 0.3316, 0.0028], ["Ga", 0.8355, 0.6676, 0.007], ["Ga", 0.8371, 0.1719, 0.0005], ["N", 0.181, 0.6749, 0.0115], ["N", 0.3336, 0.0001, 0.0145], ["N", 0.1674, 0.1679, 0.0136], ["N", 0.3376, 0.5018, 0.0129], ["N", 0.505, 0.8344, 0.0135], ["N", 0.503, 0.3357, 0.0146], ["N", 0.6664, 0.6668, 0.0123], ["N", 0.837, 0.004, 0.0135], ["N", 0.6698, 0.1665, 0.015], ["N", 0.8371, 0.5016, 0.015], ["N", 0.0031, 0.8373, 0.0125], ["N", 0.0048, 0.3375, 0.0142], ["Ga", 0.1705, 0.6689, 0.0543], ["Ga", 0.3333, 0.9998, 0.0557], ["Ga", 0.1665, 0.1673, 0.0553], ["Ga", 0.3336, 0.5006, 0.0547], ["Ga", 0.4998, 0.8324, 0.0551], ["Ga", 0.4999, 0.334, 0.0559], ["Ga", 0.6643, 0.6663, 0.0556], ["Ga", 0.834, 0.0006, 0.0552], ["Ga", 0.6671, 0.1658, 0.0562], ["Ga", 0.834, 0.4989, 0.0568], ["Ga", 0.0029, 0.8363, 0.0556], ["Ga", 0.001, 0.3336, 0.0556], ["N", 0.0, 0.5, 0.0693], ["N", 0.1667, 0.8333, 0.0693], ["N", 0.0, 0.0, 0.0693], ["N", 0.1667, 0.3333, 0.0693], ["N", 0.3333, 0.6667, 0.0693], ["N", 0.3333, 0.1667, 0.0693], ["N", 0.5, 0.5, 0.0693], ["N", 0.6667, 0.8333, 0.0693], ["N", 0.5, 0.0, 0.0693], ["N", 0.6667, 0.3333, 0.0693], ["N", 0.8333, 0.6667, 0.0693], ["N", 0.8333, 0.1667, 0.0693], ["Ga", 0.0, 0.5, 0.1111], ["Ga", 0.1667, 0.8333, 0.1111], ["Ga", 0.0, 0.0, 0.1111], ["Ga", 0.1667, 0.3333, 0.1111], ["Ga", 0.3333, 0.6667, 0.1111], ["Ga", 0.3333, 0.1667, 0.1111], ["Ga", 0.5, 0.5, 0.1111], ["Ga", 0.6667, 0.8333, 0.1111], ["Ga", 0.5, 0.0, 0.1111], ["Ga", 0.6667, 0.3333, 0.1111], ["Ga", 0.8333, 0.6667, 0.1111], ["Ga", 0.8333, 0.1667, 0.1111], ["N", 0.1667, 0.6667, 0.1248], ["N", 0.3333, 1.0, 0.1248], ["N", 0.1667, 0.1667, 0.1248], ["N", 0.3333, 0.5, 0.1248], ["N", 0.5, 0.8333, 0.1248], ["N", 0.5, 0.3333, 0.1248], ["N", 0.6667, 0.6667, 0.1248], ["N", 0.8333, 1.0, 0.1248], ["N", 0.6667, 0.1667, 0.1248], ["N", 0.8333, 0.5, 0.1248], ["N", 0.0, 0.8333, 0.1248], ["N", 1.0, 0.3333, 0.1248], ["Ga", 0.1667, 0.6667, 0.1667], ["Ga", 0.3333, 1.0, 0.1667], ["Ga", 0.1667, 0.1667, 0.1667], ["Ga", 0.3333, 0.5, 0.1667], ["Ga", 0.5, 0.8333, 0.1667], ["Ga", 0.5, 0.3333, 0.1667], ["Ga", 0.6667, 0.6667, 0.1667], ["Ga", 0.8333, 1.0, 0.1667], ["Ga", 0.6667, 0.1667, 0.1667], ["Ga", 0.8333, 0.5, 0.1667], ["Ga", 0.0, 0.8333, 0.1667], ["Ga", 1.0, 0.3333, 0.1667], ["N", 0.0, 0.5, 0.1804], ["N", 0.1667, 0.8333, 0.1804], ["N", 0.0, 0.0, 0.1804], ["N", 0.1667, 0.3333, 0.1804], ["N", 0.3333, 0.6667, 0.1804], ["N", 0.3333, 0.1667, 0.1804], ["N", 0.5, 0.5, 0.1804], ["N", 0.6667, 0.8333, 0.1804], ["N", 0.5, 0.0, 0.1804], ["N", 0.6667, 0.3333, 0.1804], ["N", 0.8333, 0.6667, 0.1804], ["N", 0.8333, 0.1667, 0.1804], ["Ga", 0.0, 0.5, 0.2222], ["Ga", 0.1667, 0.8333, 0.2222], ["Ga", 0.0, 0.0, 0.2222], ["Ga", 0.1667, 0.3333, 0.2222], ["Ga", 0.3333, 0.6667, 0.2222], ["Ga", 0.3333, 0.1667, 0.2222], ["Ga", 0.5, 0.5, 0.2222], ["Ga", 0.6667, 0.8333, 0.2222], ["Ga", 0.5, 0.0, 0.2222], ["Ga", 0.6667, 0.3333, 0.2222], ["Ga", 0.8333, 0.6667, 0.2222], ["Ga", 0.8333, 0.1667, 0.2222], ["N", 0.1667, 0.6667, 0.2359], ["N", 0.3333, 1.0, 0.2359], ["N", 0.1667, 0.1667, 0.2359], ["N", 0.3333, 0.5, 0.2359], ["N", 0.5, 0.8333, 0.2359], ["N", 0.5, 0.3333, 0.2359], ["N", 0.6667, 0.6667, 0.2359], ["N", 0.8333, 1.0, 0.2359], ["N", 0.6667, 0.1667, 0.2359], ["N", 0.8333, 0.5, 0.2359], ["N", 0.0, 0.8333, 0.2359], ["N", 1.0, 0.3333, 0.2359], ["H", 0.3333, 1.0, 0.2578], ["H", 0.1667, 0.1667, 0.2578], ["H", 0.3333, 0.5, 0.2578], ["H", 0.5, 0.8333, 0.2578], ["H", 0.6667, 0.6667, 0.2578], ["H", 0.6667, 0.1667, 0.2578], ["H", 0.8333, 0.5, 0.2578], ["H", 0.0, 0.8333, 0.2578], ["H", 1.0, 0.3333, 0.2578], ["O", 0.9971, 0.526, 0.9632], ["Zr", 0.2934, 0.9399, 0.8687], ["O", 0.4272, 0.2249, 0.8079], ["O", 0.8254, 0.0698, 0.7842], ["O", 0.7713, 0.1079, 0.6351], ["O", 0.919, 0.3611, 0.7827], ["O", 0.9194, 0.2879, 0.9088], ["O", 0.6954, 0.8569, 0.9602], ["O", 0.0133, 0.0387, 0.8561], ["O", 0.8856, 0.4926, 0.8645], ["O", 0.4413, 0.7164, 0.6921], ["O", 0.2492, 0.0978, 0.7652], ["Zr", 0.1802, 0.0711, 0.9344], ["Zr", 0.1636, 0.7415, 0.9242], ["O", 0.3976, 0.8625, 0.9151], ["O", 0.0378, 0.6552, 0.7944], ["O", 0.065, 0.1273, 0.9079], ["O", 0.181, 0.932, 0.9055], ["Si", 0.8121, 0.541, 0.89], ["Zr", 0.6319, 0.8294, 0.7047], ["O", 0.7712, 0.7018, 0.7815], ["Zr", 0.8117, 0.8911, 0.7635], ["O", 0.1006, 0.4996, 0.8399], ["Zr", 0.2204, 0.2361, 0.668], ["O", 0.6532, 0.0244, 0.9207], ["O", 0.774, 0.902, 0.9057], ["Zr", 0.5096, 0.2752, 0.8475], ["Zr", 0.1428, 0.9879, 0.7287], ["Si", 0.0624, 0.3953, 0.6579], ["O", 0.2156, 0.7283, 0.684], ["Zr", 0.416, 0.0518, 0.7825], ["O", 0.3413, 0.1345, 0.7097], ["Si", 0.4392, 0.3059, 0.7144], ["O", 0.6435, 0.4734, 0.8711], ["O", 0.1876, 0.4865, 0.6804], ["O", 0.1859, 0.7281, 0.8786], ["O", 0.8346, 0.6961, 0.8935], ["O", 0.16, 0.8593, 0.9584], ["O", 0.1734, 0.2458, 0.8237], ["Zr", 0.5258, 0.1744, 0.6716], ["O", 0.9283, 0.9136, 0.7303], ["O", 0.3696, 0.9788, 0.6633], ["O", 0.6694, 0.3219, 0.9637], ["O", 0.1324, 0.567, 0.7531], ["Si", 0.6723, 0.6762, 0.6502], ["O", 0.5704, 0.1519, 0.7551], ["O", 0.3358, 0.1945, 0.6423], ["O", 0.8042, 0.988, 0.6814], ["O", 0.1497, 0.3389, 0.7679], ["O", 0.4655, 0.3695, 0.7468], ["Zr", 0.6728, 0.0971, 0.8374], ["Si", 0.0442, 0.3964, 0.7585], ["O", 0.8513, 0.1999, 0.9613], ["Zr", 0.081, 0.502, 0.8822], ["O", 0.3556, 0.367, 0.6961], ["O", 0.7067, 0.9786, 0.7364], ["Si", 0.5057, 0.016, 0.9299], ["Zr", 0.0344, 0.8292, 0.8099], ["O", 0.344, 0.1694, 0.9627], ["O", 0.6646, 0.116, 0.6857], ["O", 0.559, 0.0248, 0.8039], ["Zr", 0.5863, 0.5626, 0.766], ["Zr", 0.2883, 0.2914, 0.7869], ["O", 0.7171, 0.721, 0.6843], ["Zr", 0.1994, 0.2327, 0.8712], ["O", 0.2234, 0.9223, 0.8287], ["Zr", 0.8831, 0.0949, 0.9277], ["O", 0.3302, 0.2848, 0.9151], ["Si", 0.2991, 0.6518, 0.6735], ["Si", 0.2113, 0.853, 0.6672], ["O", 0.4925, 0.4674, 0.9587], ["Zr", 0.9408, 0.9088, 0.6735], ["Zr", 0.5151, 0.3219, 0.9365], ["O", 0.4396, 0.4909, 0.7937], ["O", 0.8317, 0.7185, 0.6393], ["O", 0.3322, 0.671, 0.64], ["O", 0.4115, 0.4072, 0.8576], ["O", 0.1969, 0.4006, 0.8882], ["O", 0.9084, 0.7579, 0.8398], ["O", 0.6224, 0.6941, 0.856], ["O", 0.5065, 0.0762, 0.8605], ["O", 0.5807, 0.3391, 0.6982], ["O", 0.4873, 0.9839, 0.9634], ["Zr", 0.9563, 0.1067, 0.8209], ["O", 0.6431, 0.7976, 0.6384], ["O", 0.6215, 0.2652, 0.6372], ["Zr", 0.5728, 0.8005, 0.9276], ["O", 0.5029, 0.5933, 0.9043], ["O", 0.0218, 0.0247, 0.6399], ["O", 0.7613, 0.9715, 0.8414], ["O", 0.9824, 0.9684, 0.793], ["O", 0.2038, 0.5807, 0.9206], ["O", 0.2996, 0.841, 0.7744], ["Zr", 0.822, 0.8402, 0.8674], ["Zr", 0.9196, 0.438, 0.8231], ["O", 0.0062, 0.0289, 0.9585], ["O", 0.4087, 0.6642, 0.9572], ["O", 0.1442, 0.3285, 0.6384], ["O", 0.1797, 0.3482, 0.9601], ["O", 0.7162, 0.4203, 0.915], ["O", 0.1054, 0.8798, 0.6879], ["O", 0.9335, 0.2961, 0.7341], ["O", 0.1303, 0.8092, 0.6373], ["O", 0.9653, 0.5704, 0.9117], ["O", 0.9447, 0.263, 0.6751], ["Si", 0.7959, 0.1232, 0.6688], ["O", 0.0054, 0.4749, 0.6389], ["Zr", 0.8546, 0.3775, 0.9391], ["Zr", 0.3033, 0.4665, 0.93], ["Zr", 0.7572, 0.1615, 0.7553], ["O", 0.4817, 0.138, 0.9182], ["O", 0.6923, 0.2987, 0.8299], ["O", 0.8899, 0.2417, 0.8347], ["O", 0.6146, 0.7211, 0.7419], ["Si", 0.5414, 0.5479, 0.8724], ["O", 0.3183, 0.1418, 0.8666], ["Si", 0.145, 0.7114, 0.7658], ["O", 0.553, 0.5241, 0.6399], ["O", 0.0914, 0.7978, 0.7461], ["O", 0.0866, 0.0938, 0.6947]]}, "structure_after_r2scan": {"lattice_angstrom": [[9.567, 5.524, 0.0], [-9.567, 5.524, 0.0], [0.0, 0.0, 46.746]], "sites_fractional": [["Ga", 0.9994, 0.4963, 0.6009], ["Ga", 0.1618, 0.8281, 0.6002], ["Ga", 0.9994, 0.9976, 0.5991], ["Ga", 0.1632, 0.3298, 0.5989], ["Ga", 0.3321, 0.6676, 0.6018], ["Ga", 0.3333, 0.1677, 0.6034], ["Ga", 0.503, 0.5011, 0.6007], ["Ga", 0.6641, 0.8343, 0.6001], ["Ga", 0.5081, 0.0178, 0.5994], ["Ga", 0.6567, 0.3171, 0.5995], ["Ga", 0.8335, 0.6703, 0.601], ["Ga", 0.8319, 0.1609, 0.5976], ["N", 0.1647, 0.6629, 0.5867], ["N", 0.3299, 0.9996, 0.5883], ["N", 0.1683, 0.1658, 0.5869], ["N", 0.3336, 0.4997, 0.5879], ["N", 0.4975, 0.8399, 0.5882], ["N", 0.4973, 0.3317, 0.5872], ["N", 0.6661, 0.6671, 0.5858], ["N", 0.8328, 0.9946, 0.5854], ["N", 0.6739, 0.1681, 0.5825], ["N", 0.8279, 0.4955, 0.5897], ["N", 0.9987, 0.831, 0.5857], ["N", 0.9984, 0.3303, 0.5857], ["Ga", 0.1666, 0.6661, 0.5451], ["Ga", 0.3325, 0.0002, 0.5455], ["Ga", 0.1675, 0.1665, 0.545], ["Ga", 0.3339, 0.5003, 0.5454], ["Ga", 0.4996, 0.8345, 0.5455], ["Ga", 0.499, 0.3331, 0.5452], ["Ga", 0.6669, 0.6668, 0.5447], ["Ga", 0.8331, 0.9986, 0.5443], ["Ga", 0.6675, 0.1668, 0.5426], ["Ga", 0.8324, 0.4995, 0.5459], ["Ga", 0.9994, 0.8328, 0.5445], ["Ga", 0.9996, 0.333, 0.5443], ["N", 0.0, 0.5, 0.531], ["N", 0.1667, 0.8333, 0.531], ["N", 0.0, 0.0, 0.531], ["N", 0.1667, 0.3333, 0.531], ["N", 0.3333, 0.6667, 0.531], ["N", 0.3333, 0.1667, 0.531], ["N", 0.5, 0.5, 0.531], ["N", 0.6667, 0.8333, 0.531], ["N", 0.5, 0.0, 0.531], ["N", 0.6667, 0.3333, 0.531], ["N", 0.8333, 0.6667, 0.531], ["N", 0.8333, 0.1667, 0.531], ["Ga", 0.0, 0.5, 0.4891], ["Ga", 0.1667, 0.8333, 0.4891], ["Ga", 0.0, 0.0, 0.4891], ["Ga", 0.1667, 0.3333, 0.4891], ["Ga", 0.3333, 0.6667, 0.4891], ["Ga", 0.3333, 0.1667, 0.4891], ["Ga", 0.5, 0.5, 0.4891], ["Ga", 0.6667, 0.8333, 0.4891], ["Ga", 0.5, 0.0, 0.4891], ["Ga", 0.6667, 0.3333, 0.4891], ["Ga", 0.8333, 0.6667, 0.4891], ["Ga", 0.8333, 0.1667, 0.4891], ["N", 0.1667, 0.6667, 0.4754], ["N", 0.3333, 1.0, 0.4754], ["N", 0.1667, 0.1667, 0.4754], ["N", 0.3333, 0.5, 0.4754], ["N", 0.5, 0.8333, 0.4754], ["N", 0.5, 0.3333, 0.4754], ["N", 0.6667, 0.6667, 0.4754], ["N", 0.8333, 1.0, 0.4754], ["N", 0.6667, 0.1667, 0.4754], ["N", 0.8333, 0.5, 0.4754], ["N", 0.0, 0.8333, 0.4754], ["N", 1.0, 0.3333, 0.4754], ["Ga", 0.1667, 0.6667, 0.4335], ["Ga", 0.3333, 1.0, 0.4335], ["Ga", 0.1667, 0.1667, 0.4335], ["Ga", 0.3333, 0.5, 0.4335], ["Ga", 0.5, 0.8333, 0.4335], ["Ga", 0.5, 0.3333, 0.4335], ["Ga", 0.6667, 0.6667, 0.4335], ["Ga", 0.8333, 1.0, 0.4335], ["Ga", 0.6667, 0.1667, 0.4335], ["Ga", 0.8333, 0.5, 0.4335], ["Ga", 0.0, 0.8333, 0.4335], ["Ga", 1.0, 0.3333, 0.4335], ["N", 0.0, 0.5, 0.4198], ["N", 0.1667, 0.8333, 0.4198], ["N", 0.0, 0.0, 0.4198], ["N", 0.1667, 0.3333, 0.4198], ["N", 0.3333, 0.6667, 0.4198], ["N", 0.3333, 0.1667, 0.4198], ["N", 0.5, 0.5, 0.4198], ["N", 0.6667, 0.8333, 0.4198], ["N", 0.5, 0.0, 0.4198], ["N", 0.6667, 0.3333, 0.4198], ["N", 0.8333, 0.6667, 0.4198], ["N", 0.8333, 0.1667, 0.4198], ["Ga", 0.0, 0.5, 0.378], ["Ga", 0.1667, 0.8333, 0.378], ["Ga", 0.0, 0.0, 0.378], ["Ga", 0.1667, 0.3333, 0.378], ["Ga", 0.3333, 0.6667, 0.378], ["Ga", 0.3333, 0.1667, 0.378], ["Ga", 0.5, 0.5, 0.378], ["Ga", 0.6667, 0.8333, 0.378], ["Ga", 0.5, 0.0, 0.378], ["Ga", 0.6667, 0.3333, 0.378], ["Ga", 0.8333, 0.6667, 0.378], ["Ga", 0.8333, 0.1667, 0.378], ["N", 0.1667, 0.6667, 0.3643], ["N", 0.3333, 1.0, 0.3643], ["N", 0.1667, 0.1667, 0.3643], ["N", 0.3333, 0.5, 0.3643], ["N", 0.5, 0.8333, 0.3643], ["N", 0.5, 0.3333, 0.3643], ["N", 0.6667, 0.6667, 0.3643], ["N", 0.8333, 1.0, 0.3643], ["N", 0.6667, 0.1667, 0.3643], ["N", 0.8333, 0.5, 0.3643], ["N", 0.0, 0.8333, 0.3643], ["N", 1.0, 0.3333, 0.3643], ["H", 0.3333, 1.0, 0.3425], ["H", 0.1667, 0.1667, 0.3425], ["H", 0.3333, 0.5, 0.3425], ["H", 0.5, 0.8333, 0.3425], ["H", 0.6667, 0.6667, 0.3425], ["H", 0.6667, 0.1667, 0.3425], ["H", 0.8333, 0.5, 0.3425], ["H", 0.0, 0.8333, 0.3425], ["H", 1.0, 0.3333, 0.3425], ["Ga", 0.006, 0.5049, 0.0013], ["Ga", 0.1703, 0.8379, 0.9976], ["Ga", 0.999, 0.0047, 0.9985], ["Ga", 0.1667, 0.3347, 0.9994], ["Ga", 0.346, 0.6678, 0.9962], ["Ga", 0.3334, 0.1668, 0.0015], ["Ga", 0.4962, 0.4954, 0.9977], ["Ga", 0.67, 0.8409, 0.9986], ["Ga", 0.5002, 0.0023, 0.0016], ["Ga", 0.6643, 0.3304, 0.0025], ["Ga", 0.8339, 0.6669, 0.0064], ["Ga", 0.8345, 0.1714, 0.0005], ["N", 0.1778, 0.6734, 0.0116], ["N", 0.3314, 0.9997, 0.0145], ["N", 0.1655, 0.1673, 0.0137], ["N", 0.3356, 0.5009, 0.0131], ["N", 0.5025, 0.8342, 0.0133], ["N", 0.4998, 0.3347, 0.0146], ["N", 0.6649, 0.6676, 0.0117], ["N", 0.8353, 0.0038, 0.0135], ["N", 0.6679, 0.1666, 0.0152], ["N", 0.8338, 0.5005, 0.015], ["N", 0.0012, 0.8365, 0.0127], ["N", 0.0023, 0.3367, 0.0143], ["Ga", 0.1702, 0.6688, 0.0542], ["Ga", 0.3329, 0.9998, 0.0556], ["Ga", 0.1664, 0.1672, 0.0552], ["Ga", 0.3333, 0.5004, 0.0547], ["Ga", 0.4995, 0.8326, 0.0549], ["Ga", 0.4994, 0.3337, 0.0557], ["Ga", 0.664, 0.6665, 0.0552], ["Ga", 0.8337, 0.0007, 0.0551], ["Ga", 0.6669, 0.166, 0.0562], ["Ga", 0.8335, 0.4988, 0.0566], ["Ga", 0.0025, 0.836, 0.0555], ["Ga", 0.0006, 0.3334, 0.0555], ["N", 0.0, 0.5, 0.0693], ["N", 0.1667, 0.8333, 0.0693], ["N", 0.0, 0.0, 0.0693], ["N", 0.1667, 0.3333, 0.0693], ["N", 0.3333, 0.6667, 0.0693], ["N", 0.3333, 0.1667, 0.0693], ["N", 0.5, 0.5, 0.0693], ["N", 0.6667, 0.8333, 0.0693], ["N", 0.5, 0.0, 0.0693], ["N", 0.6667, 0.3333, 0.0693], ["N", 0.8333, 0.6667, 0.0693], ["N", 0.8333, 0.1667, 0.0693], ["Ga", 0.0, 0.5, 0.1111], ["Ga", 0.1667, 0.8333, 0.1111], ["Ga", 0.0, 0.0, 0.1111], ["Ga", 0.1667, 0.3333, 0.1111], ["Ga", 0.3333, 0.6667, 0.1111], ["Ga", 0.3333, 0.1667, 0.1111], ["Ga", 0.5, 0.5, 0.1111], ["Ga", 0.6667, 0.8333, 0.1111], ["Ga", 0.5, 0.0, 0.1111], ["Ga", 0.6667, 0.3333, 0.1111], ["Ga", 0.8333, 0.6667, 0.1111], ["Ga", 0.8333, 0.1667, 0.1111], ["N", 0.1667, 0.6667, 0.1248], ["N", 0.3333, 1.0, 0.1248], ["N", 0.1667, 0.1667, 0.1248], ["N", 0.3333, 0.5, 0.1248], ["N", 0.5, 0.8333, 0.1248], ["N", 0.5, 0.3333, 0.1248], ["N", 0.6667, 0.6667, 0.1248], ["N", 0.8333, 1.0, 0.1248], ["N", 0.6667, 0.1667, 0.1248], ["N", 0.8333, 0.5, 0.1248], ["N", 0.0, 0.8333, 0.1248], ["N", 1.0, 0.3333, 0.1248], ["Ga", 0.1667, 0.6667, 0.1667], ["Ga", 0.3333, 1.0, 0.1667], ["Ga", 0.1667, 0.1667, 0.1667], ["Ga", 0.3333, 0.5, 0.1667], ["Ga", 0.5, 0.8333, 0.1667], ["Ga", 0.5, 0.3333, 0.1667], ["Ga", 0.6667, 0.6667, 0.1667], ["Ga", 0.8333, 1.0, 0.1667], ["Ga", 0.6667, 0.1667, 0.1667], ["Ga", 0.8333, 0.5, 0.1667], ["Ga", 0.0, 0.8333, 0.1667], ["Ga", 1.0, 0.3333, 0.1667], ["N", 0.0, 0.5, 0.1804], ["N", 0.1667, 0.8333, 0.1804], ["N", 0.0, 0.0, 0.1804], ["N", 0.1667, 0.3333, 0.1804], ["N", 0.3333, 0.6667, 0.1804], ["N", 0.3333, 0.1667, 0.1804], ["N", 0.5, 0.5, 0.1804], ["N", 0.6667, 0.8333, 0.1804], ["N", 0.5, 0.0, 0.1804], ["N", 0.6667, 0.3333, 0.1804], ["N", 0.8333, 0.6667, 0.1804], ["N", 0.8333, 0.1667, 0.1804], ["Ga", 0.0, 0.5, 0.2222], ["Ga", 0.1667, 0.8333, 0.2222], ["Ga", 0.0, 0.0, 0.2222], ["Ga", 0.1667, 0.3333, 0.2222], ["Ga", 0.3333, 0.6667, 0.2222], ["Ga", 0.3333, 0.1667, 0.2222], ["Ga", 0.5, 0.5, 0.2222], ["Ga", 0.6667, 0.8333, 0.2222], ["Ga", 0.5, 0.0, 0.2222], ["Ga", 0.6667, 0.3333, 0.2222], ["Ga", 0.8333, 0.6667, 0.2222], ["Ga", 0.8333, 0.1667, 0.2222], ["N", 0.1667, 0.6667, 0.2359], ["N", 0.3333, 1.0, 0.2359], ["N", 0.1667, 0.1667, 0.2359], ["N", 0.3333, 0.5, 0.2359], ["N", 0.5, 0.8333, 0.2359], ["N", 0.5, 0.3333, 0.2359], ["N", 0.6667, 0.6667, 0.2359], ["N", 0.8333, 1.0, 0.2359], ["N", 0.6667, 0.1667, 0.2359], ["N", 0.8333, 0.5, 0.2359], ["N", 0.0, 0.8333, 0.2359], ["N", 1.0, 0.3333, 0.2359], ["H", 0.3333, 1.0, 0.2578], ["H", 0.1667, 0.1667, 0.2578], ["H", 0.3333, 0.5, 0.2578], ["H", 0.5, 0.8333, 0.2578], ["H", 0.6667, 0.6667, 0.2578], ["H", 0.6667, 0.1667, 0.2578], ["H", 0.8333, 0.5, 0.2578], ["H", 0.0, 0.8333, 0.2578], ["H", 1.0, 0.3333, 0.2578], ["O", 0.9879, 0.5226, 0.9634], ["Zr", 0.2464, 0.9221, 0.863], ["O", 0.3972, 0.2106, 0.808], ["O", 0.7938, 0.0514, 0.7845], ["O", 0.7765, 0.1084, 0.6341], ["O", 0.8733, 0.3428, 0.7839], ["O", 0.908, 0.2864, 0.9091], ["O", 0.6871, 0.8691, 0.9597], ["O", 0.9802, 0.033, 0.8576], ["O", 0.8672, 0.489, 0.8648], ["O", 0.4193, 0.7074, 0.693], ["O", 0.235, 0.1006, 0.7626], ["Zr", 0.1698, 0.0661, 0.9339], ["Zr", 0.1548, 0.7416, 0.9238], ["O", 0.3882, 0.854, 0.9187], ["O", 0.0108, 0.632, 0.7965], ["O", 0.0489, 0.1201, 0.9088], ["O", 0.1625, 0.9219, 0.9048], ["Si", 0.7935, 0.5348, 0.8903], ["Zr", 0.6143, 0.8312, 0.7028], ["O", 0.7651, 0.7024, 0.7807], ["Zr", 0.7955, 0.892, 0.7617], ["O", 0.074, 0.4766, 0.8408], ["Zr", 0.2342, 0.2479, 0.6713], ["O", 0.6413, 0.0251, 0.9195], ["O", 0.754, 0.8942, 0.9056], ["Zr", 0.4781, 0.2625, 0.8475], ["Zr", 0.1293, 0.9827, 0.7275], ["Si", 0.0483, 0.3735, 0.6581], ["O", 0.1721, 0.6804, 0.6831], ["Zr", 0.3782, 0.0298, 0.7824], ["O", 0.3444, 0.1428, 0.7062], ["Si", 0.4674, 0.3119, 0.7103], ["O", 0.6176, 0.4606, 0.8728], ["O", 0.183, 0.4581, 0.6799], ["O", 0.1723, 0.7225, 0.8774], ["O", 0.8135, 0.6888, 0.8932], ["O", 0.1561, 0.8569, 0.9585], ["O", 0.1441, 0.2347, 0.8251], ["Zr", 0.4899, 0.1312, 0.6695], ["O", 0.9259, 0.9225, 0.7304], ["O", 0.3334, 0.9372, 0.6683], ["O", 0.659, 0.3209, 0.9636], ["O", 0.0915, 0.5447, 0.7538], ["Si", 0.6583, 0.6672, 0.6506], ["O", 0.5104, 0.108, 0.7505], ["O", 0.3276, 0.1863, 0.6436], ["O", 0.8015, 0.9826, 0.6815], ["O", 0.1016, 0.3142, 0.77], ["O", 0.5384, 0.388, 0.7403], ["Zr", 0.6428, 0.0836, 0.837], ["Si", 0.9972, 0.3732, 0.7597], ["O", 0.842, 0.1966, 0.9615], ["Zr", 0.0634, 0.4948, 0.883], ["O", 0.3811, 0.3839, 0.6972], ["O", 0.6814, 0.9694, 0.7361], ["Si", 0.4951, 0.0162, 0.9298], ["Zr", 0.9848, 0.8042, 0.8047], ["O", 0.3334, 0.1665, 0.9623], ["O", 0.6333, 0.0713, 0.6818], ["O", 0.5615, 0.0507, 0.7987], ["Zr", 0.5817, 0.5569, 0.7626], ["Zr", 0.2482, 0.2714, 0.7879], ["O", 0.7, 0.7154, 0.6844], ["Zr", 0.1711, 0.2235, 0.8713], ["O", 0.1837, 0.9115, 0.8224], ["Zr", 0.8656, 0.0852, 0.9283], ["O", 0.3165, 0.2806, 0.915], ["Si", 0.2801, 0.6287, 0.6736], ["Si", 0.1735, 0.8136, 0.6687], ["O", 0.4849, 0.464, 0.9587], ["Zr", 0.9263, 0.8953, 0.672], ["Zr", 0.503, 0.3189, 0.9358], ["O", 0.4096, 0.4627, 0.7847], ["O", 0.8164, 0.7021, 0.6403], ["O", 0.3182, 0.6526, 0.6404], ["O", 0.3886, 0.3981, 0.8569], ["O", 0.179, 0.3939, 0.8889], ["O", 0.8854, 0.7557, 0.8388], ["O", 0.5987, 0.6809, 0.8553], ["O", 0.4572, 0.0402, 0.8556], ["O", 0.5838, 0.3182, 0.6885], ["O", 0.4877, 0.002, 0.9637], ["Zr", 0.9257, 0.0937, 0.8211], ["O", 0.6368, 0.7935, 0.6385], ["O", 0.5544, 0.1687, 0.6286], ["Zr", 0.5553, 0.7971, 0.9277], ["O", 0.483, 0.5865, 0.9041], ["O", 0.0005, 0.9985, 0.6382], ["O", 0.7287, 0.9569, 0.8406], ["O", 0.9664, 0.9711, 0.7916], ["O", 0.1915, 0.5779, 0.9204], ["O", 0.2803, 0.8146, 0.7757], ["Zr", 0.7954, 0.83, 0.8672], ["Zr", 0.8949, 0.4262, 0.8246], ["O", 0.9989, 0.0231, 0.9589], ["O", 0.4005, 0.6598, 0.9576], ["O", 0.1252, 0.3011, 0.639], ["O", 0.1705, 0.3464, 0.9606], ["O", 0.7045, 0.4146, 0.9153], ["O", 0.0758, 0.849, 0.69], ["O", 0.8837, 0.2714, 0.7361], ["O", 0.108, 0.7891, 0.6374], ["O", 0.9519, 0.5686, 0.9119], ["O", 0.923, 0.256, 0.677], ["Si", 0.7845, 0.1106, 0.668], ["O", 0.0002, 0.4606, 0.6391], ["Zr", 0.8441, 0.3751, 0.9394], ["Zr", 0.2883, 0.462, 0.9298], ["Zr", 0.7062, 0.1384, 0.7586], ["O", 0.4662, 0.1329, 0.9167], ["O", 0.6636, 0.2862, 0.8341], ["O", 0.8579, 0.2255, 0.8349], ["O", 0.6104, 0.7183, 0.7395], ["Si", 0.5184, 0.537, 0.8725], ["O", 0.2854, 0.1281, 0.8658], ["Si", 0.1199, 0.6929, 0.7681], ["O", 0.5371, 0.5163, 0.6401], ["O", 0.0701, 0.7953, 0.7521], ["O", 0.0887, 0.0881, 0.6927]]}, "definitions": "The barrier for holes is the channel's valence edge less the insulator's, and that for electrons is the insulator's conduction edge less the channel's. By our own rule, the glass's valence edge passes over one filled level for every 20 anions, which in oxides usually puts it 0.2 to 0.7 eV under the highest, and with nitrogen can put it further. Its conduction edge passes over up to as many empty levels that are spread over fewer than ten atoms.", "run_times": ["r²SCAN and HSE06 on the channel's crystal (4 atoms): 11 s on 16 vCPUs (Intel Xeon).", "melt, quench and vibrations of the glass with PET-MAD, 6 runs (102 atoms): 1,764 to 1,959 s each on 4 vCPUs (AMD EPYC).", "r²SCAN relaxation of the glass in the DFT code, 6 runs (102 atoms): 129 to 312 s each on 16 vCPUs (AMD EPYC, Intel Xeon).", "levels of the glass in the DFT code, once with HSE06 and twice with dielectric-dependent PBE0, 6 runs (102 atoms): 191 to 314 s each on 16 vCPUs (AMD EPYC, Intel Xeon).", "melt and quench of the insulator on the channel with PET-MAD, 10 runs (288 atoms): 679 to 1,667 s each on 16 vCPUs (AMD EPYC, Intel Xeon).", "r²SCAN relaxation of the stack in the DFT code, 10 runs (378 atoms): 365 to 804 s each on 16 vCPUs (AMD EPYC, Intel Xeon)."]}